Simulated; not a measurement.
{"formula": "Ti6Pd7Al16", "space_group": "Fm-3m", "property": "Raman spectrum", "method": {"name": "harmonic modes at Γ, from force constants by perturbation theory in r²SCAN", "program": "The DFT code, with our own scripts for the modes and their symmetries", "known_error": "In our tests on 8 metals, half of 23 measured Raman lines were met within 2.1%, but three were 13 to 15% off."}, "notes": ["The lines' areas aren't calculated.", "The k-points can move a metal's low modes far: in our tests a denser mesh raised one by half in one metal, and made a large imaginary one real in another."], "caution": "Some of these results are doubtful; see the notes after them.", "values": {"lines_allowed_by_symmetry": 11, "strongest_line_cm-1": null, "strongest_line_percent_of_area": null, "strongest_line_efficiency_1e-9_per_cm_per_sr": null, "total_efficiency_1e-9_per_cm_per_sr": null, "lines": [{"frequency_cm-1": 55, "symmetry": "Eg", "kinetic_energy_and_motion": "Ti 100%"}, {"frequency_cm-1": 156, "symmetry": "T2g", "kinetic_energy_and_motion": "Ti 56%, Al 44%"}, {"frequency_cm-1": 166, "symmetry": "A1g", "kinetic_energy_and_motion": "Ti 92%"}, {"frequency_cm-1": 246, "symmetry": "A1g", "kinetic_energy_and_motion": "Al 92%"}, {"frequency_cm-1": 250, "symmetry": "T2g", "kinetic_energy_and_motion": "Al 91%"}, {"frequency_cm-1": 250, "symmetry": "Eg", "kinetic_energy_and_motion": "Al 100%"}, {"frequency_cm-1": 280, "symmetry": "T2g", "kinetic_energy_and_motion": "Al 97%"}, {"frequency_cm-1": 299, "symmetry": "T2g", "kinetic_energy_and_motion": "Al 71%, Ti 29%"}, {"frequency_cm-1": 382, "symmetry": "A1g", "kinetic_energy_and_motion": "Al 100%"}, {"frequency_cm-1": 396, "symmetry": "T2g", "kinetic_energy_and_motion": "Al 99%"}, {"frequency_cm-1": 397, "symmetry": "Eg", "kinetic_energy_and_motion": "Al 100%"}], "optical_modes_by_where_symmetry_allows_them": {"Raman": "3A1g + 3Eg + 5T2g", "infrared": "9T1u", "neither Raman nor infrared": "3A2u + 3Eu + 3T1g + 5T2u"}}, "structure": {"cell": {"a": 12.151}, "sites": [["Ti", "24e", 0.3252, 0, 0], ["Pd", "4a", 0, 0, 0], ["Pd", "24d", 0, 0.25, 0.25], ["Al", "32f", 0.1203, 0.1203, 0.1203], ["Al", "32f", 0.338, 0.338, 0.338]], "relaxed_in": "r²SCAN", "starting_structure": "a calculated one from the Materials Project"}, "ground_state": {"method": "r²SCAN", "program": "dft", "energy_above_hull_meV_per_atom": 16, "magnetic_order": "none"}, "notes_on_the_results": {"notes": ["In r²SCAN the crystal has no gap, so any laser would be in resonance.", "A separate calculation of its harmonic spectrum, by frozen waves, found no imaginary mode at its own wavevectors."]}, "run_times": {"this_property": ["r²SCAN DFPT Γ-point phonons with their ground state (29 atoms, 6×6×6 k-mesh): 47 min on 16 vCPUs (AMD EPYC)."]}}